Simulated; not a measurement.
{"formula": "TbAgAs2", "space_group": "Pnma", "property": "surface energy and work function", "of": {"face": "(4 1 1)", "termination": "As, with As at 0.09 Å and Tb2Ag2As2 at 0.28 Å beneath it as cut"}, "method": {"name": "r²SCAN on a slab", "program": "our DFT code", "known_error": "In our r²SCAN tests, work functions were 0.2 eV too low on average and up to 0.7 (37 faces of 16 crystals), and five elements' mean surface energies within 21% of measurement; compounds' are untested."}, "notes": ["The surface stress is rough: in our test on one face of a metal, it went from 0.8 to 1.9 N/m with the mesh and the thickness.", "The cut breaks 12.0 Tb–As (2.95 to 3.15 Å), 6.0 Ag–As (2.77 to 2.78 Å), 6.0 Tb–Ag (3.49 Å), 3.0 Ag–Ag (2.80 Å) and 1.5 As–As (2.58 Å) bonds per nm², besides 1.5 As–As (3.05 Å) contacts, for the two new faces together.", "The slab is bare and stoichiometric. A learned potential (PET-OMat) chose its cut and starting positions, from which r²SCAN relaxed it. A reconstruction may have been missed, and no other thickness was tried.", "The remaining notes are on the crystal's structure and ground state.", "Tb is calculated as trivalent, with its 4f electrons held in the core, so their moment and levels are left out. Its PAW file is pslibrary's, regenerated with an added f projector that was set by agreement with VASP."], "values": {"surface_energy_J_per_m2": 0.9, "work_function_eV": 4.38, "tensile_surface_stress_averaged_over_directions_N_per_m": 1.3, "outer_atoms_move_out_from_slab_middle_A": {"As": 0.14}}, "structure": {"cell": {"a": 21.023, "b": 3.956, "c": 3.975}, "sites": [["Tb", "4c", 0.1134, 0.25, 0.2326], ["Ag", "4c", 0.2499, 0.25, 0.7311], ["As", "4c", 0.0014, 0.25, 0.7077], ["As", "4c", 0.3425, 0.25, 0.232]], "relaxed_in": "r²SCAN", "starting_structure": "a calculated one from the Materials Project", "slab": {"atoms": 80, "thickness_A": 12.4, "surface_cell": {"a": 5.61, "b": 23.83, "gamma": 90.1}}}, "ground_state": {"method": "r²SCAN", "program": "our DFT code", "energy_above_hull_meV_per_atom": 29, "magnetic_order_without_4f_moments": "none"}, "run_times": {"this_property": ["The learned potential PET-OMat, first guess at the structure, which DFT may not use (16 atoms): 8 s on 4 vCPUs (Intel Xeon).", "The learned potential PET-OMat, screening and relaxations of candidate slabs, 3 runs (at most 112 atoms): from 41 s (1 face) to 5.9 min (15 faces) on 16 vCPUs (AMD EPYC), summing to 7.5 min.", "Our DFT code, r²SCAN relaxation in a fixed cell, 5 runs (cell with vacuum): from 39 s (16 atoms, 100 k-points, 5 steps) to 4.5 min (80 atoms, 14 k-points, 6 steps) on 16 vCPUs, summing to 11 min.", "Our DFT code, r²SCAN single point, 9 runs: from 33 s (16 atoms, 714 k-points) to 4.4 min (80 atoms, 30 k-points, cell with vacuum) on 16 vCPUs, summing to 15 min.", "Together these used 8.8 vCPU-hours.", "These runs were for 5 cuts of its faces together."]}}